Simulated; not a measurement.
{"formula": "CaMgPuN3", "space_group": "P2_1/m", "property": "band gap", "method": {"name": "HSE06, without phonons or spin–orbit coupling", "program": "dft", "known_error": "We have no test on such magnets, and in our tests on four magnetic dioxides of actinides HSE06 missed the measured gap by 0.3 eV on average."}, "notes": ["The least direct gap is taken within one spin.", "HSE06's band edges were sought on its k-mesh, at points where the ground state's bands lie at or near their edges, and where its own levels pointed to a narrower gap. So a place that symmetry doesn't fix is usually taken from those bands, and is only rough.", "HSE06 with spin–orbit coupling isn't set up here for magnets.", "Spin–orbit coupling, which is left out, splits a partly filled f shell, and may change this gap markedly.", "Coordinates of k are in the reciprocal axes of the conventional cell.", "The remaining notes are on the crystal's structure and ground state.", "A partly filled 5f shell has several states in r²SCAN, and a calculation can end in one that is up to 0.1 eV per atom above the lowest, with another gap and another ranking of the magnetic orders. In our tests, r²SCAN's volumes for metals with moments on plutonium ran from 6% too small to 10% too large.", "The ground state's moments on plutonium are the spins alone, without the orbital moments that spin–orbit coupling brings. The real moments on plutonium, and their order, may be quite different, and in many such metals they vanish.", "DFT can miss strong correlation in the 5f bands of plutonium, so the real states at the Fermi level may be quite different.", "r²SCAN can give a metal moments that are too large, or that the real one lacks, and can choose the wrong order."], "caution": "The crystal's structure or ground state is in some doubt; see the notes after the results.", "values": {"band_gap_eV": 0.6, "gap_type": "indirect", "valence_top_at": "zone-boundary point k = (0, 0, 0.5)", "conduction_bottom_at": "zone-boundary point k = (0.5, 0, −0.5)", "least_direct_gap_eV": 0.75, "least_direct_gap_at": "near k = (0.15, 0, −0.36)", "band_gap_with_spin_orbit_eV": null}, "structure": {"cell": {"a": 5.838, "b": 3.418, "c": 8.026, "beta": 91.72}, "sites": [["Ca", "2e", 0.0816, 0.25, 0.1766], ["Mg", "2e", 0.7583, 0.25, 0.4968], ["Pu", "2e", 0.415, 0.25, 0.8141], ["N", "2e", 0.1072, 0.25, 0.6617], ["N", "2e", 0.4339, 0.25, 0.3305], ["N", "2e", 0.7113, 0.25, 0.0088]], "relaxed_in": "r²SCAN", "starting_structure": "a calculated one from the Alexandria database"}, "ground_state": {"method": "r²SCAN", "program": "dft", "energy_above_hull_meV_per_atom": 60, "band_gap_eV": 0.0, "band_gap_with_spin_orbit_eV": 0.0, "magnetic_order": "ferromagnetic"}, "notes_on_the_results": {"notes": ["Both edges belong to the majority spin.", "The structure was relaxed as a metal's, since r²SCAN leaves it no gap.", "The remaining notes are on the crystal's structure and ground state.", "The ground state's bands, in r²SCAN, touch or overlap only slightly, and that functional can close a real gap."]}, "run_times": {"this_property": ["HSE06 single point with band energies, 4 runs (12 atoms, 96 k-points, spin-polarised): from 12 min to 29 min (both of those: bands at 10 k-points) on 16 vCPUs, summing to 72 min.", "PBEsol+U single point, 3 runs (12 atoms, 18 k-points, spin-polarised): 10 to 91 s each on 4 vCPUs (Intel Xeon), summing to 2.1 min.", "PBEsol+U search for the lowest filling of the orbitals (12 atoms, 18 k-points, spin-polarised, light settings): 4.8 min on 4 vCPUs (Intel Xeon).", "Together these used 20 vCPU-hours."]}}